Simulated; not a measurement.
{"material": "amorphous SiO₂/largely crystalline HfO₂ with an oxide layer of 50% Mo and 50% Pr", "family": "dipole layers between amorphous silica and largely crystalline hafnia", "design": {"dopant": "Pr", "codopant": "Mo", "share": 50}, "added_cations_1e14_per_cm2": {"Mo": 3.63, "Pr": 3.63}, "method": "Learned potentials made this structure. NEP89 quenched the two films, and PET-MAD relaxed them, and then, with every mass set to 25 u, melted the middle of the stack at 5000 K, held it at 3200 K for 4.5 ps, cooled it to 1400 K in 9 ps and then to 100 K, and relaxed it. r²SCAN in our DFT code at 500 eV (PAW, Γ point, dipole correction) then relaxed it for up to 12 steps, towards 0.12 eV/Å. Atoms tagged 0 stayed where the potentials put them, and those tagged 2 moved as one body. The undoped stacks' and crystalline oxides' values were calculated beforehand in our DFT code, with the same PAW files. A threshold shift is the vacuum step of a blank, which is the same stack with a layer of HfO₂, less this stack's. The learned potential is poor for open 4f shells, so it melted La in place of Pr, and only the DFT relaxation tells the two apart. There Pr is trivalent, with its 4f electrons held in the core, so their levels are left out of the gap.", "check_against_measurements": "This method missed its check: for six elements, differences between mean shifts were 0.32 V off, where 0.25 was allowed and predicting no change gives 0.44. That supports a large change's direction, and not its size. The other quantities are unchecked. No measured shift was compared for Mo. No measured shift was compared for Pr.", "limits": "There is no silicon channel, gate metal or fixed charge, and the layer was put at the interface by hand. The potentials have no explicit long-range electrostatics. PET-MAD's energies favour large dipoles more than r²SCAN's do, so it probably exaggerates differences between layers. The slab's free faces can set its gap. The melt's height is fixed by an assumed volume for each oxide, which the added thickness mostly repeats.", "note": "This is one small glass. Its step scatters from glass to glass by 0.6 to 1.2 V, depending on the layer, so only the mean of many is a prediction. A state's shares are as our DFT code divides it among the atoms, and another division would give other shares.", "caution": "Some of these results are doubtful; see the notes after them.", "zero_of_the_shifts": "The blank only adds HfO₂ to HfO₂, which should shift nothing, yet its vacuum step lies 0.26 ± 0.05 V from that of the stack with no layer, for an unknown cause. So the zero of these shifts is unsure by about that much, and those from the blank were mostly more negative than the measured ones.", "threshold_shift_of_all_cells_V": {"mean": -0.447, "standard_error": 0.077, "cells": 127, "mean_from_the_stack_with_no_layer": -0.185}, "r2SCAN": {"vacuum_step_hafnia_less_silica_eV": -0.522, "slab_gap_eV": 1.919, "highest_filled_state_shares": {"O": 0.95, "Si": 0.0, "Hf": 0.05, "Mo": 0.0, "Pr": 0.0}, "lowest_empty_state_shares": {"O": 0.39, "Si": 0.01, "Hf": 0.01, "Mo": 0.59, "Pr": 0.01}, "threshold_shift_V": -0.394, "largest_force_left_eV_per_angstrom": 0.811, "dopants": {"Mo": {"effective_coordination_number": 4.25, "oxygen_bond_angstrom": 1.81, "share_of_its_oxygens_on_Si": 0.21, "share_of_its_oxygens_on_Hf": 0.47}, "Pr": {"effective_coordination_number": 5.67, "oxygen_bond_angstrom": 2.403, "share_of_its_oxygens_on_Si": 0.24, "share_of_its_oxygens_on_Hf": 0.52}}, "Si_O_Si_bridges": 43, "oxygens_on_one_Si": 10, "O_O_bonds": 0}, "structure_from_the_learned_potentials": {"cell_angstrom": [10.5, 10.5, 30.0], "elements": "O O O O O O O O O O Si O O Si O Si O Si Si Si O O Si O Si Si O O O O O O O O O Si Si Si Si O O O O Si Si Si Si O O O O O O Si O Si Si Si O Si Si O O O Si O O O O O O O O O Hf O O Hf O O O O Hf Hf O Hf Hf O O O O O O O Hf Hf Hf O O O Hf O O O O Hf O O O O O Hf Hf O O O O Hf O O O Hf Hf O O Hf Hf O O O Hf O Hf O O Hf Hf O Hf O Hf O O O O O O O Mo Mo O O O Pr O O O O Pr O O O Pr Mo Mo O O O Pr O", "tags": "11111101011001100110110011000111111010000000110010101101010001010100000021221212222211112112111112211221111222121222221121212211222221111121221111111111111111111111111111", "positions_angstrom": [[9.718, 5.035, 11.151], [7.307, 8.869, 11.954], [9.339, 9.834, 10.722], [1.138, 0.5, 10.118], [9.674, 8.321, 12.84], [1.722, 4.923, 11.73], [4.453, 9.65, 6.764], [2.888, 9.323, 16.877], [8.537, 1.467, 6.315], [8.657, 7.226, 10.502], [3.273, 5.4, 11.644], [7.376, 3.233, 5.002], [0.946, 4.693, 7.004], [3.566, 2.647, 12.316], [5.839, 0.274, 10.689], [6.876, 3.673, 8.926], [5.668, 2.308, 6.527], [5.648, 0.347, 12.327], [1.433, 2.088, 10.29], [7.638, 4.477, 6.043], [7.481, 4.785, 9.94], [6.993, 2.125, 9.384], [7.037, 1.801, 5.788], [3.736, 7.984, 8.823], [0.302, 4.208, 11.984], [10.325, 10.258, 9.528], [4.227, 7.091, 6.416], [0.634, 2.072, 6.596], [2.06, 8.692, 6.898], [1.721, 1.783, 16.081], [4.174, 4.137, 12.181], [3.718, 5.711, 10.11], [6.807, 0.592, 13.406], [2.49, 2.66, 13.556], [8.307, 2.958, 14.519], [10.15, 5.696, 7.028], [8.671, 3.663, 17.616], [1.544, 3.213, 7.334], [5.978, 0.838, 9.175], [6.539, 0.26, 5.411], [0.088, 8.867, 8.73], [5.784, 6.479, 8.393], [7.687, 3.846, 7.541], [4.573, 2.698, 7.653], [5.877, 8.157, 12.162], [4.683, 6.874, 9.529], [0.469, 8.68, 7.148], [9.09, 5.178, 5.903], [5.5, 7.462, 10.782], [5.279, 3.87, 8.568], [4.911, 9.376, 12.642], [10.352, 9.984, 6.372], [2.894, 2.198, 10.941], [8.778, 8.518, 11.458], [9.738, 0.863, 8.502], [9.222, 4.23, 14.683], [5.798, 6.813, 6.786], [8.841, 5.697, 9.99], [4.536, 1.378, 8.609], [9.944, 0.983, 6.902], [3.575, 8.362, 7.234], [6.162, 7.134, 13.388], [6.461, 5.6, 5.957], [7.186, 3.549, 17.025], [6.073, 9.755, 6.627], [4.64, 1.55, 12.7], [9.519, 5.755, 8.521], [6.605, 8.215, 6.475], [3.15, 3.108, 6.993], [6.627, 10.364, 8.043], [1.504, 2.949, 8.921], [10.481, 7.232, 6.631], [4.684, 1.207, 23.18], [4.379, 2.721, 15.567], [1.182, 7.928, 24.57], [1.179, 9.182, 22.987], [0.881, 4.954, 19.09], [6.431, 5.344, 23.469], [3.399, 7.764, 20.918], [1.184, 6.457, 23.182], [6.43, 3.969, 24.94], [8.178, 9.184, 22.987], [9.931, 5.346, 23.47], [4.684, 2.677, 24.571], [2.003, 4.815, 15.151], [1.178, 3.876, 20.797], [9.986, 1.107, 19.586], [9.958, 5.211, 21.275], [8.181, 6.46, 23.18], [6.055, 7.864, 20.814], [1.385, 2.197, 19.699], [1.185, 3.931, 22.99], [8.102, 8.32, 15.181], [10.2, 6.83, 17.472], [1.172, 5.247, 17.12], [1.163, 9.067, 20.878], [7.934, 8.882, 20.819], [2.933, 1.529, 24.997], [2.931, 3.97, 24.948], [2.776, 10.267, 21.34], [8.204, 4.072, 20.91], [9.927, 1.53, 24.997], [2.934, 6.781, 24.998], [8.474, 9.98, 19.149], [10.106, 10.46, 21.291], [8.136, 8.518, 17.548], [9.261, 2.205, 17.994], [6.431, 9.221, 24.945], [8.182, 1.212, 23.171], [4.682, 6.459, 23.178], [4.394, 9.829, 18.971], [9.929, 0.094, 23.47], [4.669, 6.241, 20.655], [6.43, 6.778, 24.997], [9.932, 6.78, 24.996], [4.688, 9.183, 22.985], [4.679, 3.932, 22.989], [2.931, 0.095, 23.47], [2.868, 5.041, 21.266], [6.539, 5.236, 21.332], [1.181, 1.207, 23.187], [4.634, 8.42, 17.522], [4.683, 7.928, 24.569], [8.162, 7.431, 19.237], [2.932, 9.221, 24.939], [8.182, 2.678, 24.566], [4.64, 9.401, 20.911], [4.906, 4.294, 19.558], [8.182, 3.936, 22.984], [6.436, 1.527, 24.994], [8.181, 7.929, 24.571], [9.93, 3.972, 24.941], [6.434, 0.092, 23.469], [5.233, 2.013, 18.129], [9.792, 9.392, 16.759], [1.053, 8.511, 17.446], [9.976, 6.53, 19.588], [5.918, 4.942, 14.939], [1.182, 2.68, 24.574], [7.145, 6.596, 16.752], [2.932, 5.342, 23.474], [9.927, 9.222, 24.942], [0.954, 10.17, 18.934], [6.473, 10.325, 21.337], [3.443, 6.671, 12.585], [7.058, 2.442, 20.418], [9.763, 4.258, 16.332], [1.158, 7.71, 19.335], [6.787, 6.422, 14.998], [2.666, 3.061, 15.382], [8.662, 4.673, 18.926], [4.114, 1.773, 20.569], [2.288, 6.829, 16.916], [2.94, 7.336, 14.608], [4.908, 7.234, 15.786], [0.359, 2.716, 11.342], [9.732, 2.708, 20.83], [0.825, 8.374, 15.068], [7.155, 1.375, 15.427], [10.398, 4.227, 13.565], [4.74, 6.732, 18.643], [8.438, 5.669, 14.492], [2.833, 1.026, 18.324], [9.669, 8.995, 14.605], [5.39, 2.586, 19.779], [6.389, 9.328, 17.128], [2.76, 3.863, 17.302], [9.841, 7.929, 21.079], [5.069, 4.792, 17.229], [9.504, 0.18, 14.464]]}, "structure_after_r2SCAN": {"cell_angstrom": [10.5, 10.5, 30.0], "elements": "O O O O O O O O O O Si O O Si O Si O Si Si Si O O Si O Si Si O O O O O O O O O Si Si Si Si O O O O Si Si Si Si O O O O O O Si O Si Si Si O Si Si O O O Si O O O O O O O O O Hf O O Hf O O O O Hf Hf O Hf Hf O O O O O O O Hf Hf Hf O O O Hf O O O O Hf O O O O O Hf Hf O O O O Hf O O O Hf Hf O O Hf Hf O O O Hf O Hf O O Hf Hf O Hf O Hf O O O O O O O Mo Mo O O O Pr O O O O Pr O O O Pr Mo Mo O O O Pr O", "tags": "11111101011001100110110011000111111010000000110010101101010001010100000021221212222211112112111112211221111222121222221121212211222221111121221111111111111111111111111111", "positions_angstrom": [[9.748, 4.992, 11.1], [7.376, 8.924, 11.87], [9.413, 9.852, 10.727], [1.232, 0.456, 10.025], [9.778, 8.215, 12.729], [1.744, 4.835, 11.674], [4.453, 9.65, 6.764], [3.245, 9.258, 16.647], [8.537, 1.467, 6.315], [8.659, 7.218, 10.466], [3.282, 5.349, 11.678], [7.376, 3.233, 5.002], [0.946, 4.693, 7.004], [3.601, 2.564, 12.294], [5.858, 0.226, 10.674], [6.876, 3.673, 8.926], [5.668, 2.308, 6.527], [5.756, 0.309, 12.325], [1.502, 2.04, 10.252], [7.638, 4.477, 6.043], [7.477, 4.784, 9.938], [6.986, 2.125, 9.386], [7.037, 1.801, 5.788], [3.736, 7.984, 8.823], [0.322, 4.119, 11.9], [10.364, 10.266, 9.514], [4.227, 7.091, 6.416], [0.634, 2.072, 6.596], [2.06, 8.692, 6.898], [2.09, 1.483, 16.135], [4.161, 4.082, 12.237], [3.767, 5.689, 10.149], [6.859, 0.545, 13.437], [2.513, 2.387, 13.503], [8.2, 3.022, 14.507], [10.15, 5.696, 7.028], [8.802, 3.647, 17.503], [1.544, 3.213, 7.334], [5.978, 0.838, 9.175], [6.539, 0.26, 5.411], [0.088, 8.867, 8.73], [5.784, 6.479, 8.393], [7.687, 3.846, 7.541], [4.573, 2.698, 7.653], [6.004, 8.136, 12.114], [4.682, 6.87, 9.532], [0.469, 8.68, 7.148], [9.09, 5.178, 5.903], [5.499, 7.517, 10.747], [5.279, 3.87, 8.568], [5.0, 9.316, 12.701], [10.352, 9.984, 6.372], [2.966, 2.162, 10.883], [8.851, 8.508, 11.414], [9.738, 0.863, 8.502], [9.269, 4.171, 14.593], [5.798, 6.813, 6.786], [8.848, 5.683, 9.986], [4.536, 1.378, 8.609], [9.944, 0.983, 6.902], [3.575, 8.362, 7.234], [6.334, 7.07, 13.263], [6.461, 5.6, 5.957], [7.227, 3.564, 17.138], [6.073, 9.755, 6.627], [4.723, 1.5, 12.643], [9.519, 5.755, 8.521], [6.605, 8.215, 6.475], [3.15, 3.108, 6.993], [6.627, 10.364, 8.043], [1.504, 2.949, 8.921], [10.481, 7.232, 6.631], [4.976, 1.119, 22.952], [4.566, 2.862, 15.231], [1.474, 7.84, 24.341], [1.471, 9.094, 22.758], [1.147, 4.903, 18.838], [6.723, 5.256, 23.241], [3.704, 7.664, 20.757], [1.476, 6.369, 22.954], [6.722, 3.881, 24.711], [8.47, 9.096, 22.758], [10.223, 5.258, 23.241], [4.976, 2.589, 24.343], [1.778, 4.387, 15.013], [1.44, 3.841, 20.564], [10.244, 1.076, 19.376], [10.23, 5.155, 21.048], [8.473, 6.372, 22.951], [6.379, 7.768, 20.568], [1.643, 2.146, 19.518], [1.477, 3.843, 22.761], [8.316, 8.383, 15.038], [10.491, 6.802, 17.208], [1.332, 5.225, 16.841], [1.46, 8.996, 20.637], [8.246, 8.828, 20.595], [3.225, 1.441, 24.769], [3.223, 3.882, 24.72], [3.083, 10.234, 21.059], [8.476, 3.985, 20.698], [10.219, 1.443, 24.768], [3.226, 6.693, 24.769], [8.751, 9.985, 18.932], [10.386, 10.382, 21.059], [8.411, 8.602, 17.322], [9.438, 2.204, 17.852], [6.723, 9.133, 24.716], [8.474, 1.124, 22.943], [4.974, 6.371, 22.95], [4.682, 9.746, 18.814], [10.221, 0.006, 23.242], [4.938, 6.121, 20.426], [6.722, 6.69, 24.768], [10.224, 6.692, 24.767], [4.98, 9.096, 22.756], [4.971, 3.844, 22.76], [3.223, 0.007, 23.241], [3.182, 4.946, 20.996], [6.787, 5.111, 21.097], [1.473, 1.119, 22.958], [4.986, 8.444, 17.362], [4.975, 7.84, 24.341], [8.484, 7.453, 18.972], [3.224, 9.134, 24.71], [8.474, 2.59, 24.337], [4.965, 9.282, 20.728], [5.261, 4.244, 19.098], [8.474, 3.848, 22.755], [6.728, 1.44, 24.766], [8.473, 7.841, 24.342], [10.222, 3.884, 24.712], [6.726, 0.004, 23.24], [5.43, 1.736, 17.55], [10.12, 9.379, 16.523], [1.36, 8.443, 17.185], [10.25, 6.474, 19.35], [6.317, 4.945, 14.852], [1.474, 2.592, 24.345], [7.39, 6.681, 16.652], [3.224, 5.254, 23.246], [10.219, 9.134, 24.714], [1.21, 10.089, 18.704], [6.785, 10.237, 21.115], [3.435, 6.623, 12.612], [7.433, 2.385, 19.914], [9.806, 4.232, 16.214], [1.481, 7.636, 19.065], [7.098, 6.478, 14.894], [2.754, 2.88, 15.314], [8.944, 4.694, 18.768], [4.664, 1.816, 20.113], [2.529, 6.732, 16.427], [3.406, 8.025, 14.339], [5.184, 7.235, 15.633], [0.387, 2.628, 11.264], [10.015, 2.644, 20.648], [1.153, 8.483, 14.802], [6.75, 1.657, 15.42], [10.389, 4.01, 13.445], [4.918, 6.75, 18.442], [8.722, 5.729, 14.376], [3.123, 0.9, 18.298], [9.938, 9.028, 14.442], [5.844, 2.542, 19.098], [6.667, 9.442, 16.922], [3.001, 3.845, 17.074], [10.16, 7.854, 20.843], [5.042, 5.025, 16.87], [9.9, 0.173, 14.087]]}, "notes_on_the_results": {"known_limit": "Where our DFT code holds a lanthanide's 4f shell in the core, it uses pslibrary's PAW files with an added f projector. That projector was set by agreement with VASP, so a repeat in VASP isn't wholly independent. "}, "run_times": ["melt and quench of 2 cells with the learned potential PET-MAD, 64 runs (170 atoms): 4,188 to 8,327 s each on 4 vCPUs (AMD EPYC).", "r²SCAN relaxation in our DFT code, 128 runs (170 atoms): 178 to 1,289 s each on 16 vCPUs (AMD EPYC, Intel Xeon).", "HSE06 single point in our DFT code, 4 runs (170 atoms): 519 to 1,327 s each on 16 vCPUs (AMD EPYC, Intel Xeon)."]}